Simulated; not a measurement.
{"formula": "ScAgZn10", "space_group": "Pmmm", "property": "vacancy", "of": {"defect": "Zn vacancy", "charge": 0}, "method": {"name": "r²SCAN supercell, relaxed in a fixed cell", "program": "dft", "known_error": "In 25 pure metals the vacancy's energy was 0.3 eV from the measured one on average and up to 1.1 eV off; no alloy or metallic compound was checked, and of magnetic compounds only two oxides, whose O vacancies were 0.3 and 0.9 eV too high."}, "notes": ["An element's sites are numbered in the order in which the structure lists them."], "values": {"formation_energy_with_its_atom_put_in_its_element_eV": null, "element_as": null, "change_of_net_moment_muB": null}, "structure": {"cell": {"a": 4.196, "b": 5.034, "c": 8.875}, "sites": [["Sc", "1a", 0, 0, 0], ["Ag", "1g", 0, 0.5, 0.5], ["Zn", "1d", 0.5, 0, 0.5], ["Zn", "1f", 0.5, 0.5, 0], ["Zn", "2q", 0, 0, 0.3396], ["Zn", "2r", 0, 0.5, 0.1838], ["Zn", "4v", 0.5, 0.2416, 0.2389]], "relaxed_in": "r²SCAN", "starting_structure": "a calculated one from the Alexandria database"}, "ground_state": {"method": "r²SCAN", "program": "dft", "energy_above_hull_meV_per_atom": 80, "magnetic_order": "none"}, "notes_on_the_results": {"notes": ["Its energy isn't settled. The crystal itself has a lower form, into which the defect lets it relax. With the atom put back, the supercell of 48 atoms relaxes to 35 meV per atom under the crystal, or 1.68 eV in all. There Zn has moved furthest, by 2.14 Å, and to within 0.1 Å the space group is C2/m. In a supercell of 48 atoms that repeats every 9.8 Å, the calculation gave 0.56 eV for the vacancy on Zn5, against hcp Zn (space group P6_3/mmc). The vacancy is set against the supercell relaxed without it, which lies 1.68 eV under the undistorted crystal. A lone vacancy's energy in this crystal may be very different, so nothing here counts as a value. A learned potential (PET-OMat) finds the crystal itself ready to distort, as DFT does, so DFT started from the undistorted crystal. Other minima weren't looked for, and one may be lower."]}, "run_times": {"this_property": ["The learned potential PET-OMat, relaxations of a supercell with a vacancy (47 atoms, 5 defect positions): 69 s on 16 vCPUs (Intel Xeon).", "r²SCAN relaxation in a fixed cell, 6 runs (3×3×3 k-mesh): from 37 s (47 atoms, 8 steps) to 2.3 min (47 atoms, 15 steps) on 16 vCPUs (Intel Xeon), summing to 7.8 min.", "r²SCAN single point, 13 runs: from 22 s (12 atoms, 864 k-points) to 3.1 min (47 atoms, 6×6×6 k-mesh) on 16 vCPUs, summing to 16 min.", "r²SCAN single point (12 atoms, 108 k-points): 9 s on 4 vCPUs (AMD EPYC).", "Together these used 6.7 vCPU-hours.", "Its runs, timed or not, include those on the perfect crystal, but not any shared ones behind its element's energy."]}}